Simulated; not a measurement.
{"formula": "PdNb3S6", "space_group": "R-3", "property": "orbital make-up of the electronic states", "method": {"name": "r²SCAN, with Löwdin's projections of the states", "program": "our DFT code", "known_error": "In our tests on 61 crystals, our DFT code and VASP agreed within 0.05 eV on a centre and 1 point on a share nine times in ten, but another choice of orbitals often changes a share by 10 to 60% of itself, and typically moves a centre by 0.1 eV, or by 0.3 for an early metal's d and 0.7 for a metal's p."}, "notes": ["Our DFT code projects the states on free atoms' orbitals, made orthogonal by Löwdin's method, and our own script averages over energy, so counts and shares are approximate.", "A shell's centre is the mean energy of the middle 80% of its filled states, over all its element's atoms, and its marks are the means around their 10% and 90% points. Its count includes its share of the bonds, so a formally empty shell has one too.", "Energies are from the Fermi level, and states are counted down to −12 eV, or −17 for Nb 4d and S 3p. A shell may have gaps between its marks, so its centre is a mean and needn't be a level. Weight in a distant band can pull a mark far out, and the centre too.", "Densities of states are of both spins, and are converged to about 5%, except beside narrow peaks and in dips. Those at the Fermi level are averaged over about 0.1 eV, so beside a steep edge they take in its tail.", "The rest of the states lies in shells that aren't named, such as most elements' outer s, or in no orbital, as between the atoms. Most metals' empty p shells aren't projected on, so their neighbours' counts and shares take in part of that weight."], "caution": "The crystal's structure or ground state is in some doubt; see the notes after the results.", "values": {"filled_shells": {"Pd 4d": {"electrons_per_atom": 9.0, "centre_eV": -3.12, "lower_mark_eV": -5.7, "upper_mark_eV": -1.1}, "Nb 4d": {"electrons_per_atom": 4.0, "centre_eV": null, "lower_mark_eV": null, "upper_mark_eV": -0.5}, "S 3p": {"electrons_per_atom": 4.4, "centre_eV": -4.36, "lower_mark_eV": -6.2, "upper_mark_eV": -1.9}}, "states_at_the_fermi_level_per_eV_per_atom": 0.73, "mean_states_per_eV_per_atom_in_ranges_from_the_fermi_level": {"−1.5 to 0 eV": 0.42, "−0.3 to 0 eV": 0.61, "0 to 0.3 eV": 0.66, "0 to 1.5 eV": 0.6}, "shares_at_the_fermi_level_percent": {"Nb 4d": 60, "S 3p": 24, "Pd 4d": 10, "the rest": 6}, "states_at_the_fermi_level_per_eV_per_atom_of_its_element": {"Pd 4d": 0.76, "Nb 4d": 1.45, "S 3p": 0.29}}, "structure": {"cell": {"a": 5.919, "c": 18.315}, "sites": [["Pd", "3a", 0, 0, 0], ["Nb", "3b", 0, 0, 0.5], ["Nb", "6c", 0, 0, 0.1689], ["S", "18f", 0.0012, 0.3389, 0.0836]], "relaxed_in": "r²SCAN", "starting_structure": "a calculated one from the Alexandria database"}, "ground_state": {"method": "r²SCAN", "program": "our DFT code", "energy_above_hull_meV_per_atom": 90, "magnetic_order": "ferromagnetic", "kind_of_order_is_decided_in_this_method": false}, "notes_on_the_results": {"notes": ["Part of Nb 4d lies far down, among the s bands, which pull its lower mark down to −9.8 eV, and can pull its centre too, which comes out at −3.83 eV, so neither is given as a value.", "Within 1.5 eV of the Fermi level the density of states, per eV and atom and averaged over about 0.1 eV, is highest (0.82) at the upper end of that range. Within 1.5 eV of the Fermi level it is lowest (0.25) at −0.70 eV.", "The remaining notes are on the crystal's structure and ground state.", "Another structure of this formula, one from OQMD in space group P6_322, lies 85 meV per atom below the crystal.", "The magnetic order is undecided, since the lowest states are too close to rank with confidence. DFT often gives a metal weak moments that the real one lacks, so this one's may not be real."]}, "run_times": {"this_property": ["Our DFT code, r²SCAN single point with density of states, 3 runs (10 atoms, 13×13×13 k-mesh for the density of states, spin-polarised): from 89 s (7×7×7 k-mesh) to 3.0 min (11×11×11 k-mesh) on 16 vCPUs (Intel Xeon), summing to 6.9 min."]}}